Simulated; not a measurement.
{"formula": "InGaCl4", "space_group": "Pnma", "property": "electronic permittivity and Born charges", "method": {"name": "HSE06 perturbation theory, with the ions held, on the structure from r²SCAN+rVV10", "program": "dft", "known_error": "In our tests of HSE06 on 19 crystals without moments, the electronic permittivity was typically 2% from the measured one, and at worst 35% too low."}, "notes": ["The indices and the reflectance, at normal incidence, hold well below the gap and above the vibrations, and the polarisability is by Clausius and Mossotti's relation. A single permittivity is a mean over directions, and the single index and the reflectance follow from the mean electronic permittivity. The principal indices are listed lowest first, and the birefringence is their spread.", "Tensors have x along a and y in the plane of a and b, and a Born tensor is that of the atom at its site's listed position, with a row for each direction of the field. An element's sites are numbered in the structure's order.", "The structure's stability wasn't tested in HSE06.", "The remaining notes are on the crystal's structure and ground state.", "The gap of a halide in r²SCAN+rVV10 is typically 25 to 35% too narrow, by our tests."], "caution": "Some of these results are doubtful; see the notes after them.", "structure": {"cell": {"a": 10.502, "b": 6.974, "c": 9.312}, "sites": [["In", "4c", 0.2034, 0.25, 0.2271], ["Ga", "4c", 0.066, 0.25, 0.6861], ["Cl", "4c", 0.2443, 0.25, 0.5659], ["Cl", "4c", 0.3984, 0.25, 0.9509], ["Cl", "8d", 0.0653, 0.5015, 0.826]], "relaxed_in": "r²SCAN+rVV10", "starting_structure": "a calculated one from the Materials Cloud three-dimensional crystals database, as copied in the data set Massive Atomic Diversity"}, "values": {"electronic_permittivity": 3.22, "refractive_index": 1.79, "principal_refractive_indices": [1.776, 1.783, 1.824], "birefringence": 0.049, "reflectance_below_the_gap": 0.081, "electronic_polarisability_Å3_per_formula_unit": 17.3, "electronic_permittivity_tensor": [[3.33, 0, 0], [0, 3.18, 0], [0, 0, 3.15]], "born_charges_e": [{"site": "In", "mean": 1.88, "tensor": [[2.32, 0, 0.1], [0, 1.67, 0], [-0.05, 0, 1.65]]}, {"site": "Ga", "mean": 2.66, "tensor": [[2.55, 0, 0.08], [0, 2.94, 0], [-0.11, 0, 2.48]]}, {"site": "Cl1", "mean": -1.1, "tensor": [[-1.16, 0, 0.44], [0, -0.75, 0], [0.35, 0, -1.38]]}, {"site": "Cl2", "mean": -1.05, "tensor": [[-1.35, 0, 0.55], [0, -0.69, 0], [0.57, 0, -1.09]]}, {"site": "Cl3", "mean": -1.2, "tensor": [[-1.18, -0.09, 0.04], [-0.11, -1.58, -0.39], [0.08, -0.41, -0.82]]}]}, "ground_state": {"method": "r²SCAN+rVV10", "program": "dft", "energy_above_hull_meV_per_atom": 0, "magnetic_order": "none"}, "notes_on_the_results": {"notes": ["Those differ slightly, which adds to the error of any difference between the runs, and can by itself fail a check.", "The field's k-mesh was a little too coarse. So HSE06's response is corrected by two thirds of the change that r²SCAN shows from that mesh to a converged one, since HSE06's electronic permittivity changed by about that share in our tests. Uncorrected, the mean electronic permittivity is 3.18."]}, "run_times": {"this_property": ["HSE06 single point (24 atoms, 4 k-points): 18 s on 16 vCPUs (AMD EPYC).", "HSE06 DFPT permittivity and Born charges with their ground state (24 atoms, 4 k-points): 18 min on 16 vCPUs (AMD EPYC).", "r²SCAN DFPT permittivity and Born charges with their ground state (24 atoms, 4 k-points): 75 s on 16 vCPUs (AMD EPYC).", "r²SCAN DFPT permittivity and Born charges with their ground state (24 atoms, 16 k-points, further k-points of its own for the field's response): 40 s on 16 vCPUs (AMD EPYC).", "Together these used 5.3 vCPU-hours."]}}